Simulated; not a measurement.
{"film": "amorphous In–Ga oxide (In:Ga = 1:2)", "atoms_in_a_cell": {"In": 24, "Ga": 48, "O": 108}, "method": "Plane-wave PAW calculations in our DFT code, on periodic amorphous cells of about 72 metal atoms, which a learned potential quenched and r²SCAN relaxed. The other methods are single points there, and the nuclei are at rest. DD-PBE0 has 1/ε∞ of exact exchange, and HISS is a double range-separated hybrid. DD-RSH-CAM has Thomas and Fermi's range here, counting the d shells, which isn't fitted to ε(q) as the published method's is. In the gaps that share is 0.284 and that range 1.29 Å⁻¹, while for ε∞ DD-PBE0's share is 1.11 over r²SCAN's ε∞ of the cell. The structures are from the one k-point (¼, ¼, ¼), and the levels and masses from a 2×2×2 mesh that includes Γ. Permittivities are by perturbation theory, with the field on a shifted 2×2×2 mesh. The middle of the smooth cutoff is at 540 eV, or 510 in the hybrids and 570 in TASK, and the ageing's trials were at 330.", "film's_making": "The film is modelled by 8 cubic, periodic and stoichiometric cells of 180 atoms, with no surface and no hydrogen of their own. A learned potential cooled each from a melt, at 10 K/ps from 1,900 to 700 K, at no pressure. r²SCAN relaxed the cells to zero pressure, though a cube keeps a shear stress of about 1 GPa, and aged them: it put a vacancy (neutral, and +2) or a proton at each O, or a hydride beside each metal atom, relaxed, undid that and relaxed again, and kept any form that was over 0.04 eV lower with no O–O or metal–metal bond. A wider search can still find lower ones. A sputtered or ALD film isn't made so, and its structure may differ.", "definitions": "The gap is from the highest filled level to the lowest empty one. The former is a localised tail state, so it isn't a Tauc gap. An edge's zero is the electrostatic potential within 0.5 Å of the O nuclei, less the free atom's, as a mean. It depends on the PAW datasets, so only changes between films in one method mean anything. Those aren't band offsets, since the zero moves with O's neighbours, as a core level does. The mass is the mean of three at the conduction band's minimum, with no carriers. The ions' part is harmonic and at fixed strain, and one soft mode can raise it greatly, so a film's is its cells' median. A metal atom is bonded to each O within 2.65 Å for In, 2.4 for Ga and 2.5 for Zn. The number of atoms that a state is spread over is the inverse of the sum of their shares' squares. Bragg strength is the mean of the three largest |⟨exp(ik·r)⟩|², and crystal-like atoms are counted by Steinhardt's q₆, each for the more ordered of the cations and the anions. A cell that passed 0.35 or 25% was dropped.", "known_errors": "In one cell of InGaZnO₄, Γ alone gave gaps within 0.05 eV (1.1%) of this mesh's in r²SCAN, TASK, HSE06, PBE0, DD-RSH-CAM and G₀W₀, and finer meshes raised r²SCAN's ε∞ by 0.4%. G₀W₀'s gap there, at Γ, was 21% wider from HSE06 than from r²SCAN. Before any ageing, eight cells of InGaZnO₄ that were three times as large had mean gaps at Γ 11 ± 4% narrower in r²SCAN and 7 ± 2% in HSE06 than eight of this size (with standard errors). So the gap isn't converged in size, probably since a larger cell holds a deeper tail state. In r²SCAN those cells were 1.3 ± 0.8% denser, and their mean bonds 0.1 to 0.2% longer. For ten cells drawn at random across the films, r²SCAN in VASP (at 600 eV, with its own PAW datasets) gave gaps at Γ 1.2 to 2.7% narrower than our DFT code's, and pressures of 0.8 to 1.1 GPa, which our DFT code's stiffnesses turn into 0.8 to 1.2% more volume. With harder datasets, at 750 eV and Γ alone, one of them had −0.6 GPa.", "lab_check": "Against measured films, r²SCAN's densities of InGaZnO₄, In₂O₃ and Ga₂O₃ were 2.3% off and the peaks of six bond lengths 0.9% (root mean squares), within our bars of 5 and 2%. Ten measured gaps, of eight compositions from In:Ga:Zn 1:0:1 to Ga₂O₃, were compared with the nearest of ours. On average HSE06's were 21% too narrow, which misses our bar of 15%, r²SCAN's 56%, TASK's 25% and those of G₀W₀ on r²SCAN 6%, while HISS's were 8% too wide, DD-PBE0's 9% and DD-RSH-CAM's 34%. A measured gap is an extrapolated onset, which leaves out the tail states that set these. HSE06's changes with composition were off by 18% of the measured changes (0.14 eV), within our bar of 50%. With no bar set, for InGaZnO₄ and Ga₂O₃ the root of DD-PBE0's ε∞ was 3 to 5% under the refractive index at 620 to 980 nm, and that ε∞ with the ions' part was 1 and 10% over the static permittivity. The masses and edges weren't checked.", "cell": 7, "structure_in_r²SCAN": {"cube's_side_Å": 13.1128, "positions_Å": ["In 11.681 10.635 0.376", "In 3.862 4.357 2.104", "In 3.961 10.968 1.328", "In 12.437 7.284 11.723", "In 2.920 7.697 10.140", "In 1.517 10.260 6.480", "In 9.344 7.638 0.963", "In 2.334 12.381 3.765", "In 0.863 4.699 10.818", "In 8.436 3.474 5.665", "In 8.290 10.584 11.523", "In 9.749 0.720 3.866", "In 12.714 11.270 9.511", "In 7.023 5.067 0.399", "In 12.761 12.841 6.332", "In 1.338 9.091 3.095", "In 8.420 10.923 1.826", "In 5.390 10.624 10.329", "In 12.664 7.531 5.615", "In 11.232 0.946 1.105", "In 7.446 0.516 9.527", "In 12.820 3.920 0.578", "In 6.372 3.232 8.147", "In 8.486 6.355 7.946", "Ga 0.950 5.115 6.623", "Ga 11.048 9.241 3.129", "Ga 0.143 7.845 8.723", "Ga 4.358 4.960 6.266", "Ga 10.245 4.918 12.027", "Ga 4.142 0.671 8.626", "Ga 11.532 0.985 8.704", "Ga 5.405 5.841 9.483", "Ga 6.959 0.101 6.187", "Ga 2.624 2.839 4.926", "Ga 11.312 3.556 5.165", "Ga 4.472 11.540 6.416", "Ga 0.171 1.495 3.384", "Ga 10.546 8.990 6.962", "Ga 1.443 9.858 12.164", "Ga 3.066 7.416 5.235", "Ga 2.488 10.712 9.213", "Ga 6.261 7.449 5.410", "Ga 4.172 1.446 1.576", "Ga 2.008 6.935 0.261", "Ga 6.868 5.342 3.563", "Ga 11.787 4.314 8.393", "Ga 1.300 2.472 8.005", "Ga 5.732 2.399 4.580", "Ga 6.162 8.588 0.096", "Ga 4.051 5.006 12.154", "Ga 10.630 12.881 11.294", "Ga 7.751 9.430 7.929", "Ga 10.185 9.057 9.832", "Ga 8.602 2.219 12.334", "Ga 6.443 13.051 2.713", "Ga 6.235 10.213 3.978", "Ga 6.357 12.876 12.621", "Ga 3.466 12.942 11.581", "Ga 12.245 11.815 3.472", "Ga 9.103 11.008 5.049", "Ga 0.632 4.656 3.629", "Ga 1.082 12.659 0.654", "Ga 9.506 11.809 8.329", "Ga 12.504 7.016 1.896", "Ga 9.406 3.435 9.400", "Ga 4.747 7.590 2.584", "Ga 7.777 7.258 11.275", "Ga 2.354 2.404 12.314", "Ga 5.555 2.647 11.178", "Ga 9.373 3.781 1.821", "Ga 9.605 6.597 4.422", "Ga 4.686 8.810 7.739", "O 10.163 9.751 1.487", "O 8.315 5.327 2.138", "O 0.497 3.984 8.867", "O 1.272 10.950 10.655", "O 7.108 3.574 4.033", "O 10.059 5.042 8.693", "O 3.002 2.736 0.932", "O 2.857 10.431 3.049", "O 9.482 13.068 9.834", "O 10.934 10.520 8.906", "O 0.361 11.416 4.968", "O 8.229 12.915 2.559", "O 2.716 1.722 8.743", "O 7.707 11.729 0.054", "O 1.972 0.504 12.441", "O 7.042 1.446 11.690", "O 13.040 1.326 7.611", "O 7.791 6.555 4.608", "O 11.070 2.689 9.090", "O 1.818 1.321 4.327", "O 5.812 11.259 2.501", "O 2.374 4.130 3.579", "O 2.774 5.915 6.279", "O 7.715 8.927 1.019", "O 8.055 3.207 0.629", "O 0.543 2.991 12.078", "O 8.163 2.348 8.768", "O 12.375 9.065 7.048", "O 1.556 8.567 5.271", "O 10.009 4.794 4.589", "O 10.800 12.494 2.418", "O 9.151 10.264 6.769", "O 12.936 2.061 1.618", "O 4.149 1.564 11.746", "O 4.290 6.279 10.922", "O 2.364 8.261 12.162", "O 0.951 11.639 7.949", "O 7.701 4.670 7.133", "O 10.811 10.548 4.443", "O 12.629 10.279 2.390", "O 10.105 2.250 2.470", "O 4.719 2.615 2.943", "O 6.032 11.049 5.594", "O 5.399 5.814 5.005", "O 12.424 12.565 0.028", "O 10.339 11.149 11.860", "O 1.979 11.018 0.366", "O 5.077 13.083 7.181", "O 10.045 7.596 2.954", "O 10.049 2.234 5.432", "O 12.168 4.215 6.629", "O 1.007 6.759 10.139", "O 12.027 0.468 4.441", "O 6.711 12.121 10.803", "O 5.917 8.414 3.774", "O 3.380 5.787 0.624", "O 1.598 8.981 8.584", "O 12.777 3.170 4.129", "O 3.355 12.974 1.998", "O 1.034 7.800 1.513", "O 10.498 7.543 5.753", "O 6.531 9.301 11.541", "O 12.811 9.315 12.363", "O 0.026 6.487 7.489", "O 5.577 1.592 9.360", "O 4.679 8.804 1.145", "O 2.882 11.787 5.617", "O 3.626 9.674 10.284", "O 4.556 8.265 5.989", "O 0.669 5.822 12.719", "O 9.218 3.582 11.215", "O 5.837 0.705 1.105", "O 5.559 5.816 2.255", "O 5.394 3.928 12.807", "O 12.120 0.045 10.214", "O 11.347 7.197 0.490", "O 6.080 4.109 10.179", "O 3.550 10.346 7.594", "O 8.643 12.752 5.284", "O 6.030 9.876 8.423", "O 2.824 3.943 11.301", "O 0.636 12.816 2.505", "O 9.495 8.157 8.311", "O 4.984 4.765 7.945", "O 4.318 3.176 5.583", "O 1.732 3.428 6.460", "O 10.730 4.141 0.528", "O 11.851 8.200 9.919", "O 7.204 6.620 9.650", "O 3.694 12.318 9.806", "O 6.467 6.867 12.588", "O 7.239 7.898 6.937", "O 5.975 0.556 4.388", "O 3.137 7.358 3.396", "O 4.669 11.844 12.525", "O 12.879 5.251 2.177", "O 8.531 10.349 9.395", "O 0.482 5.832 4.952", "O 4.386 7.312 8.668", "O 12.502 8.006 3.526", "O 10.968 12.786 7.496", "O 10.033 1.058 12.507", "O 8.091 10.158 3.799", "O 9.193 8.524 11.336", "O 8.872 6.104 12.473", "O 11.727 5.333 11.068", "O 7.796 12.550 7.766", "O 6.837 2.063 6.280"], "greatest_shear_stress_from_being_held_cubic_GPa": 1.2}, "network_in_r²SCAN": {"percent_of_atoms_by_their_number_of_bonds": {"In": {"4": 4, "5": 38, "6": 54, "7": 4}, "Ga": {"4": 65, "5": 29, "6": 6}, "O": {"2": 2, "3": 76, "4": 22}}, "bonds'_quartiles_Å": {"In–O": [2.101, 2.151, 2.224], "Ga–O": [1.846, 1.876, 1.924]}, "percent_of_linked_polyhedra_that_share": {"a corner": 81, "an edge": 18, "a face": 1}, "radius_of_a_cell's_widest_void_to_the_nuclei_Å": 2.5, "Bragg_strength": 0.23, "percent_of_crystal-like_atoms": 4, "mean_Bader_charges_e": {"In": 1.97, "Ga": 1.96, "O": -1.31}}, "edge_states_in_HSE06": {"highest_filled": {"atoms_that_it_is_spread_over": 4, "percent_on": {"In": 2, "Ga": 2, "O": 95}}, "lowest_empty": {"atoms_that_it_is_spread_over": 160, "percent_on": {"In": 22, "Ga": 25, "O": 53}}}, "warnings_on_these_values": ["permittivities: soft_polar_mode"], "values": {"gap, in eV": {"r²SCAN": 1.77, "TASK": 2.84, "HSE06": 2.86, "HISS": 3.87, "DD-PBE0": 3.91, "DD-RSH-CAM": 4.65, "G₀W₀ on r²SCAN": 3.35}, "valence edge against a reference at the O atoms, in eV": {"r²SCAN": -10.24, "TASK": -10.78, "HSE06": -11.02, "HISS": -12.09, "DD-PBE0": -11.69, "DD-RSH-CAM": -12.43}, "conduction edge against a reference at the O atoms, in eV": {"r²SCAN": -8.47, "TASK": -7.94, "HSE06": -8.16, "HISS": -8.22, "DD-PBE0": -7.78, "DD-RSH-CAM": -7.78}, "electron's effective mass, in m₀": {"r²SCAN": 0.253, "TASK": 0.306, "HSE06": 0.271}, "optical permittivity ε∞": {"r²SCAN": 3.82, "DD-PBE0": 3.49}, "ions' part of the static permittivity": {"r²SCAN": 10.2}, "density, in g/cm³": {"r²SCAN": 5.77}, "mean In–O bond, in Å": {"r²SCAN": 2.181}, "mean Ga–O bond, in Å": {"r²SCAN": 1.901}, "mean number of bonds of In": {"r²SCAN": 5.58}, "mean number of bonds of Ga": {"r²SCAN": 4.42}, "mean number of bonds of O": {"r²SCAN": 3.2}}, "ageing_in_r²SCAN": {"trials": 471, "of_which_lowered_the_cell": 2, "lower_forms_taken": 2, "each_cell's_fall_in_energy_eV": [0.21], "like_trials_afterwards_at_random_sites": 24, "falls_of_over_0.04_eV_in_those": []}, "note_on_the_runs": "A run of the ageing, or of its test, holds dozens to hundreds of relaxations, of which only the longest gives the steps and atoms below. A figure in a warning there is one run's.", "run_times": ["anneals by molecular dynamics, and relaxations with a learned potential, and not DFT, 7 runs (180 atoms): 150 to 1,109 s each on one shared H100.", "r²SCAN relaxation of the atoms and the volume, in our DFT code (180 atoms): 36 s on 16 vCPUs (AMD EPYC).", "r²SCAN relaxations that age the cell, in our DFT code, 2 runs (179 to 181 atoms): 670 to 1,218 s each on one H200.", "r²SCAN relaxation of the atoms and the volume, in our DFT code (180 atoms): 12 s on one H200.", "permittivities by perturbation theory, in r²SCAN and then DD-PBE0, in our DFT code (180 atoms): 197 s on one H200.", "single points in r²SCAN, TASK, HSE06, HISS, DD-PBE0, DD-RSH-CAM, with the search for lower states, in our DFT code (180 atoms): 220 s on one H200.", "G₀W₀ on r²SCAN, in our DFT code (180 atoms): 47 s on one H200.", "effective masses by perturbation theory, in r²SCAN, TASK and HSE06, in our DFT code (180 atoms): 25 s on one H200.", "r²SCAN relaxations that test the cell's ageing, in our DFT code (179 atoms): 90 s on one H200."]}